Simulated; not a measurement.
{"formula": "BiB3O6", "space_group": "C2", "property": "the elastic constants, and the bulk, shear and Young's moduli", "method": {"name": "small strains, starting from the crystal as relaxed in rVV10", "program": "VASP 6.6.1", "run_in": "rVV10", "as_run": ["VASP strained the relaxed crystal, in rVV10."], "by_quantity": ["bulk modulus: rVV10, Hill's mean"], "in_general": "The cell is strained slightly along each independent direction, its atoms are relaxed, and the elastic constants are read from the stresses, in the ground state's own method and magnetic order. The moduli are Hill's means for a dense polycrystal at 0 K. They say how a perfect crystal gives at first, and nothing of when it yields or breaks. Our DFT code, VASP or ABINIT gives the forces and stresses, and our own scripts fit the constants to them. Outside our DFT code they also relax the atoms, and they correct VASP's stress for its cutoff."}, "notes": ["VASP strained the relaxed crystal, in rVV10."], "caution": "Some of these results are doubtful; see the notes after them.", "structure": {"cell": {"a": 7.262, "b": 4.922, "c": 6.58, "beta": 104.87}, "sites": [["Bi", "2a", 0, 0, 0], ["B", "2b", 0, 0.6843, 0.5], ["B", "4c", 0.2481, 0.5371, 0.3057], ["O", "4c", 0.0931, 0.8669, 0.6821], ["O", "4c", 0.1426, 0.5112, 0.4465], ["O", "4c", 0.2113, 0.6921, 0.1254]], "relaxed_in": "rVV10", "starting_structure": "a measured one from the Crystallography Open Database"}, "values": {"bulk_modulus_in_GPa": 49, "shear_modulus_in_GPa": 30, "Young's_modulus_in_GPa": 75}, "notes_on_the_results": {"notes": ["Elastic constants in GPa (atoms relaxed under strains of about 1%, x along a and y in the plane of a and b): C₁₁ = 220, C₁₂ = 64.6, C₁₃ = 67.9, C₂₂ = 42.1, C₂₃ = 11.0, C₃₃ = 121, C₄₄ = 18.1, C₅₅ = 76.8, C₆₆ = 69.3, C₁₅ = −61.3, C₂₅ = 11.0, C₃₅ = −53.4, C₄₆ = −3.3.", "A polycrystal, by Hill's mean: bulk modulus 48.6 GPa, shear modulus 30.3 GPa, Young's modulus 75.2 GPa, Poisson's ratio 0.24. The crystal is so anisotropic that the mean is only a rough guide, since Reuss's and Voigt's bounds put the bulk modulus between 22.8 and 74.4 GPa and the shear modulus between 11.8 and 48.8 GPa."]}, "run_times": {"this_calculation": ["The learned potential PET-OMat, finite-difference Hessian to precondition DFT's relaxation, 9 runs (10 atoms): 11 to 12 s each on 4 vCPUs (AMD EPYC), summing to 1.7 min.", "VASP, rVV10 relaxation in a fixed cell for the elastic constants, 9 runs (10 atoms, 180 k-points): from 87 s (2 steps) to 5.7 min (4 steps) on 16 vCPUs (AMD EPYC), summing to 26 min.", "Together these used 7.1 vCPU-hours."]}}